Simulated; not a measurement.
{"material": "amorphous Mg₅₀Si₅₀ oxide", "nominal_atomic_percent": {"Mg": 20.0, "O": 60.0, "Si": 20.0}, "how_its_cells_were_made": "The learned potential PET-MAD-S 1.6 cooled 6 melts of about 100 atoms (starting temperature 3400 to 4100 K) at 75 to 89 K/ps, with its pressure corrected to DFT's, to 45% of their starting temperature, and then to 300 K in a few ps. VASP, in r²SCAN+rVV10 without spin, then relaxed each glass's atoms and volume at 0 K. Springs kept the hot anions from pairing. So fast a quench leaves more disorder than a real glass has, and the composition may really crystallise or unmix.", "cell": "Number 1 of 6. One cell's values scatter about the glass's.", "atoms_in_the_cell": {"Mg": 20, "O": 60, "Si": 20}, "structure": {"method": "A learned potential's quench, last relaxed in r²SCAN+rVV10 by our DFT code.", "cubic_cell_side_angstrom": 10.726, "positions_angstrom": {"Mg": [[7.34, 5.61, 3.36], [2.66, 2.06, 3.63], [9.33, 9.86, 0.2], [3.77, 8.31, 8.3], [2.95, 2.3, 0.43], [4.6, 7.08, 5.13], [9.22, 4.71, 8.68], [0.42, 3.92, 0.24], [1.56, 0.53, 9.12], [10.28, 6.55, 1.79], [3.03, 5.07, 9.26], [6.08, 3.08, 8.34], [1.83, 5.56, 6.17], [6.31, 0.4, 8.89], [7.56, 6.49, 6.15], [1.11, 0.86, 5.97], [0.68, 8.76, 6.85], [4.09, 1.7, 6.29], [9.0, 1.86, 1.96], [10.44, 9.25, 3.63]], "O": [[5.96, 6.82, 8.81], [3.21, 0.57, 10.19], [3.23, 8.76, 0.25], [8.51, 10.69, 9.24], [8.56, 5.57, 1.8], [6.23, 2.02, 10.12], [8.7, 9.35, 4.45], [9.69, 3.21, 3.01], [3.03, 0.49, 5.11], [3.33, 5.55, 5.06], [1.78, 1.39, 1.85], [9.18, 3.19, 5.49], [6.28, 10.08, 3.62], [8.21, 7.95, 9.53], [10.72, 7.29, 3.52], [2.72, 4.46, 0.34], [0.88, 2.3, 4.69], [1.36, 2.62, 9.71], [6.47, 8.01, 5.45], [0.77, 5.04, 1.8], [0.52, 10.54, 10.64], [0.89, 7.53, 0.45], [1.92, 4.43, 7.76], [0.2, 10.64, 7.75], [6.61, 7.24, 0.63], [9.03, 9.04, 7.24], [2.8, 6.78, 1.96], [2.12, 1.78, 7.42], [8.79, 1.01, 6.83], [7.98, 3.36, 7.92], [10.73, 7.95, 8.73], [8.75, 6.05, 4.74], [0.04, 5.5, 9.73], [2.36, 6.9, 9.11], [6.25, 5.23, 6.62], [4.15, 6.8, 7.14], [6.96, 1.36, 1.89], [2.63, 9.31, 7.0], [9.23, 3.34, 0.31], [0.37, 6.95, 6.1], [7.8, 5.31, 10.03], [6.78, 3.83, 1.27], [0.35, 4.85, 4.75], [3.52, 8.56, 4.54], [1.01, 9.73, 5.11], [5.53, 1.46, 7.49], [10.43, 3.03, 7.75], [4.54, 2.41, 1.49], [4.93, 10.41, 1.31], [1.51, 9.39, 2.14], [5.05, 9.62, 9.38], [4.09, 2.97, 4.78], [7.39, 9.69, 1.24], [8.82, 6.35, 7.63], [10.08, 0.16, 2.11], [5.51, 5.25, 3.8], [7.17, 7.7, 3.04], [3.08, 4.23, 2.89], [9.23, 8.13, 1.24], [4.75, 4.53, 8.63]], "Si": [[2.37, 5.18, 1.78], [7.66, 8.09, 1.55], [1.32, 3.0, 8.11], [8.15, 4.47, 0.72], [0.88, 0.11, 1.47], [9.3, 10.58, 7.85], [10.41, 3.35, 4.41], [2.18, 8.14, 1.3], [4.14, 4.48, 4.18], [9.17, 7.77, 8.24], [6.0, 2.43, 0.93], [5.25, 5.77, 7.71], [7.1, 6.8, 9.9], [10.34, 6.36, 4.77], [7.21, 8.86, 4.29], [4.15, 10.08, 10.64], [2.7, 9.62, 5.34], [0.86, 6.89, 9.66], [9.0, 2.61, 6.96], [6.31, 10.58, 2.1]]}}, "density": {"method": "The volume that VASP's r²SCAN+rVV10 gave after the learned potential's quench.", "known_error": "It was 4% from the measured density (root mean square) in 45 oxide glasses and dense films.", "g_per_cm3": 2.7}, "thermal_conductivity": {"method": "Calculated by the harmonic theory of Allen and Feldman, in r²SCAN+rVV10 without spin, by our plane-wave PAW DFT code. That relaxed the cell's atoms again at its volume, to 0.003 eV/Å, and found its force constants by perturbation theory, at 500 eV and Γ. They were interpolated to 4×4×4 wavevectors, with the long-ranged forces of the Born charges. A mode's diffusivity sums its couplings to the others by the heat flux, and we gave that sum's delta function a Gaussian's standard deviation of 1.4 meV, which is four spacings of the lower half of the modes. The modes have Bose–Einstein statistics, and the structure is frozen at every temperature. Anharmonicity, the long free paths of sound waves, any electrons' heat and a film's interfaces are left out.", "known_error": "It usually reads low, and it failed its check on films. For about 55 bulk oxide glasses at room temperature, it gave a median 0.8 of the measured value, and 0.65 to 1.1 for eight in ten. About a quarter of those were measured as diffusivities, which we multiplied by our own heat capacities. For 19 oxide and nitride films the median was 0.8 too, but that range was 0.5 to 1.6, and it predicted the changes between one laboratory's films no better than assuming none. In–Zn and In–Ga–Zn oxides read 0.45 to 0.75, and no oxide of Hf or Zr could be checked. Other temperatures are nearly unchecked, and the cold values can be much lower still, as Si₃N₄'s was at 100 K.", "cautions": ["Some of these results are doubtful; see the notes after them."], "at_300_k_w_per_m_k": 1.01, "along_x_y_and_z_at_300_k_w_per_m_k": [0.946, 1.13, 0.95], "by_temperature_w_per_m_k": {"100 K": 0.488, "150 K": 0.699, "200 K": 0.842, "250 K": 0.939, "300 K": 1.01, "400 K": 1.1, "500 K": 1.15, "600 K": 1.19}, "notes_on_the_results": {"cautions": ["In this cell, some interpolated modes away from Γ are imaginary, and are left out."]}}, "dielectric_response": {"method": "Perturbation theory in r²SCAN+rVV10 by our DFT code, on a shifted 2×2×2 mesh, with the ions' part from the harmonic modes at Γ. One soft mode can dominate that part in a cell.", "known_error": "These weren't themselves checked against measurements. In 356 oxide cells both constants were a median 2% above those of a method in VASP, whose static constant erred by about 25% against measured oxides. That one was 1.6 to 1.8 times too high for five of nine films with much La or Zr, and only 0.4 to 0.6 of the four highest measured constants, those of Nb₂O₅, SrTa₂O₆, LaLuO₃ and a bismuth borate.", "electronic_dielectric_constant": 2.52, "static_dielectric_constant": 7.52, "mean_born_charges_e": {"Mg": 2.01, "O": -1.68, "Si": 3.02}}, "run_times": ["r²SCAN+rVV10 relaxation, perturbation theory with a field and Allen–Feldman sums in our DFT code (100 atoms): 396 s on 16 vCPUs (AMD EPYC)."]}